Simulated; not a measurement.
{"property": "local vibrational modes of a defect", "host": "bulk hexagonal BN", "formula": "BN", "defect": "N on a site of B paired with O on a site of N", "symbol": "N_B–O_N", "charge": "+1", "space_group_of_the_host": "P6_3/mmc", "series": ["Local modes of N on a site of B paired with another defect, in bulk hexagonal BN", "Local modes of N_B–O_N in bulk hexagonal BN, by charge", "Local modes of N_B–O_N(+1) across hosts"], "method": "Every value is calculated by DFT, and not measured, in the plane-wave PAW program VASP 6.6.1, and is in the meta-GGA r²SCAN unless it's under another method's name. The cell has 96 sites, on the measured lattice (Wyckoff, Crystal Structures, volume 1, 1963), with one mean-value k-point, a cutoff of 500 eV and the PAW files B_GW, N_GW_new and O_GW_new. Its charge has a uniform background, and its forces no correction for that. Each run began with a rough one in PBEsol, from neutral atoms, whose mismatch in charge can set off a BRMIX warning there. The form and spin that it starts from were the lowest at this charge in HSE06, in a search of many sites, shapes and spins in our DFT code, on an earlier build, in which this charge is stable for some Fermi levels. That leaves out states whose carrier spreads into the host's bands. Such a search misses a lower form in about 4% of cases. r²SCAN relaxed that start, and moved each light atom (N#2 and O#1) by ±0.02 Å along three axes. The other force constants began as the perfect supercell's in r²SCAN, with guessed springs for new bonds. Those that a local mode needs were then calculated, by further moves along it, until at least 95% of it lay along calculated moves. That analysis is by our own code. To compare methods, the screened hybrid HSE06 and the GGAs PBEsol and RPBE were each set to relax the defect in that cell, and to move one light atom there along its stiffest axis. All keep that one lattice. Each method's own would change its values. There is no dispersion term, spin–orbit coupling, temperature or zero-point expansion of the lattice.", "lab_check": "For modes of heavier atoms, r²SCAN passed a check against 45 measured lines in semiconductors, with none in an oxide. It found no mode for one. Its harmonic values of the rest were 2.0% off on average and 9% at worst, and its changes between defects in one host were 8% off, with the right sign in 269 of the 270 that were over 3%. HSE06 was about 2% off, and PBEsol and RPBE 3 to 4% too low. Over both H and heavier atoms, 45 isotope shifts were 4.6% off. Most of the measured lines were read in abstracts, reviews and tables, and no mode in a gap of the host's bands was among them.", "known_error": "In 95 defects in oxides, nitrides and other crystals with wide gaps, a cell of about twice this size changed local modes by 0.5% on average and 2.6% at most, but for one that relaxed otherwise. A 2×2×2 k-mesh changed those of about 120 defects by 0.2% on average and 3% at most. Harder PAW files at 950 eV changed 115 defects' modes by 0.5% on average and 7% at most. Moving every atom changed three defects' by at most 0.2%. A mode near a band's edge can count as local in one cell and not in another, and one can be missed if it's weakly localised, above all in a gap, or if it lies mostly on a displaced neighbour. Under 1,000 cm⁻¹ HSE06's values, which come from its forces, are now and then rough. ", "definitions": "A local mode here lies outside the perfect crystal's phonon bands (over 1% above their top, or in a gap and 2.5% clear of them), and has at least 30% of its kinetic energy on the light atoms and their neighbours. The defect's other atoms may have modes of their own, which are given apart, and only where they were calculated and lie over 2% above the bands. The point group is that of the atoms within about 3 Å of the defect, to 0.05 Å. Modes that it makes degenerate are given as one, at their mean, since the cell's shape and its k-points can split them, and can lower the point group too. Wavenumbers are harmonic unless they're called anharmonic, and are for each element's commonest isotope. Whether a mode shows in infrared absorption or Raman scattering isn't calculated. A light atom's force constants and own wavenumbers are with every other atom held, along its three principal axes, and aren't lines of a spectrum. Its quartiles are those of the wavenumbers among which its kinetic energy along that axis is shared once all atoms move. Inside the host's bands these are rough, since they rest mostly on the perfect crystal's force constants, and are no sharp lines. A small v is a vacancy.", "structure_in_r²SCAN": {"shape": "One O lies 0.69 Å from a 3-fold site of N, with 2 B at 1.38 Å. One N lies 0.51 Å from a 3-fold site of B, with 2 N at 1.32 Å. Those two atoms are 2.21 Å apart.", "point_group": "Cs", "atoms_Å": {"O#1": "0.000 0.000 0.000", "N#2": "1.662 0.930 1.114", "N#3": "2.760 0.245 0.847", "N#4": "1.606 2.224 0.849", "B#5": "0.151 -1.320 0.385", "B#6": "-1.077 0.777 0.387"}, "largest_force_left_eV/Å": 0.008}, "electrons_in_r²SCAN": {"net_spin_μB": 0, "least_gap_within_one_spin_at_the_k_point_eV": 2.06, "energies_of_other_net_spins_above_it_unrelaxed_eV": {"2 μB": 1.86}}, "top_of_the_host's_phonon_bands_in_r²SCAN": "1541 cm⁻¹, from the force constants of a perfect cell of 168 sites. Those lack the long-range field of the longest longitudinal optical waves, which may lie higher, or in a gap. Without that field a gap among the optical bands can also close, and a mode in it then isn't listed.", "local_modes": "In r²SCAN none was found about N#2 and O#1, whose motion is shared among the host's own modes, or only weakly localised.", "light_atoms_in_r²SCAN": [{"atom": "N#2", "neighbours_Å": {"N#3": 1.322, "N#4": 1.323}, "angle_between_them_°": 120, "principal_axes": [{"axis": "0.50 -0.87 0.00", "force_constant_eV/Å²": 49.2, "own_wavenumber_cm⁻¹": 977, "quartiles_cm⁻¹": [480, 1000, 1230]}, {"axis": "0.85 0.48 -0.21", "force_constant_eV/Å²": 41.6, "own_wavenumber_cm⁻¹": 899, "quartiles_cm⁻¹": [540, 830, 1140]}, {"axis": "-0.18 -0.11 -0.98", "force_constant_eV/Å²": 14.3, "own_wavenumber_cm⁻¹": 528, "quartiles_cm⁻¹": [270, 580, 620]}]}, {"atom": "O#1", "neighbours_Å": {"B#5": 1.383, "B#6": 1.384}, "angle_between_them_°": 123, "principal_axes": [{"axis": "-0.50 0.87 0.00", "force_constant_eV/Å²": 49.8, "own_wavenumber_cm⁻¹": 920, "quartiles_cm⁻¹": [530, 970, 1220]}, {"axis": "0.83 0.48 -0.30", "force_constant_eV/Å²": 26.5, "own_wavenumber_cm⁻¹": 671, "quartiles_cm⁻¹": [410, 580, 830]}, {"axis": "0.26 0.15 0.95", "force_constant_eV/Å²": 9.37, "own_wavenumber_cm⁻¹": 399, "quartiles_cm⁻¹": [250, 290, 330]}]}], "own_wavenumber_of_N#2_along_its_stiffest_axis": {"by_method_cm⁻¹": {"r²SCAN": 977, "HSE06": 1042, "PBEsol": 984, "RPBE": 958}, "methods'_range_as_%_of_their_mean": 8.5}, "bonds_by_method_Å": {"mean from N#2 to N#3 and N#4": {"r²SCAN": 1.322, "HSE06": 1.308, "PBEsol": 1.325, "RPBE": 1.332}, "mean from O#1 to B#5 and B#6": {"r²SCAN": 1.383, "HSE06": 1.377, "PBEsol": 1.387, "RPBE": 1.392}}, "host_crystal": {"primitive_cell_Å": ["2.5040 0.0000 0.0000", "-1.2520 2.1685 0.0000", "0.0000 0.0000 6.6610"], "supercell_matrices": {"96 sites": [[3, 0, 1], [-3, 0, 1], [-2, -4, -1]]}}, "run_times": ["r²SCAN relaxation, force constants and local modes, in VASP, in the small cell (96 atoms): 880 s on 16 vCPUs (Intel Xeon).", "HSE06 relaxation and displacements, in VASP, in the small cell (96 atoms): 1,494 s on 16 vCPUs (AMD EPYC).", "PBEsol relaxation and displacements, in VASP, in the small cell (96 atoms): 215 s on 16 vCPUs (AMD EPYC).", "RPBE relaxation and displacements, in VASP, in the small cell (96 atoms): 372 s on 16 vCPUs (AMD EPYC).", "r²SCAN single point at another spin, in VASP, in the small cell (96 atoms): 140 s on 16 vCPUs (AMD EPYC)."]}